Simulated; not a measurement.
{"material": "amorphous SiO₂/largely crystalline HfO₂ with an oxide layer of 50% C and 50% Sr", "family": "dipole layers between amorphous silica and largely crystalline hafnia", "design": {"dopant": "C", "codopant": "Sr", "share": 50}, "added_cations_1e14_per_cm2": {"C": 3.63, "Sr": 3.63}, "method": "Learned potentials made this structure. NEP89 quenched the two films, and PET-MAD relaxed them, and then, with every mass set to 25 u, melted the middle of the stack at 5000 K, held it at 3200 K for 4.5 ps, cooled it to 1400 K in 9 ps and then to 100 K, and relaxed it. r²SCAN at 500 eV (PAW, Γ point, dipole correction) then relaxed it for up to 12 steps, towards 0.12 eV/Å. Atoms tagged 0 stayed where the potentials put them, and those tagged 2 moved as one body. The undoped stacks' and crystalline oxides' values were calculated beforehand in the DFT code, with the same PAW files. A threshold shift is the vacuum step of a blank, which is the same stack with a layer of HfO₂, less this stack's. In trials with C alone, no chain of bonds joined the silica to the hafnia in 12 of 16 cells. The shift of such a cell is that of two separate faces with the oxide between them, and not of a bonded gate stack. About half of the carbon was free CO₂.", "check_against_measurements": "This method missed its check: for six elements, differences between mean shifts were 0.32 V off, where 0.25 was allowed and predicting no change gives 0.44. That supports a large change's direction, and not its size. The other quantities are unchecked. No measured shift was compared for C. Measured with Sr alone, in other stacks: the most negative of five caps of unknown dose (Kirsch et al., Applied Physics Letters, 2008), whose shifts were 0.25 to 0.6 V in size (Sivasubramani et al., VLSI Symposium 2007).", "limits": "There is no silicon channel, gate metal or fixed charge, and the layer was put at the interface by hand. The potentials have no explicit long-range electrostatics. PET-MAD's energies favour large dipoles more than r²SCAN's do, so it probably exaggerates differences between layers. The slab's free faces can set its gap. The melt's height is fixed by an assumed volume for each oxide, which the added thickness mostly repeats.", "note": "This is one small glass. Its step scatters from glass to glass by 0.6 to 1.2 V, depending on the layer, so only the mean of many is a prediction. A state's shares are as the DFT code divides it among the atoms, and another division would give other shares.", "zero_of_the_shifts": "The blank only adds HfO₂ to HfO₂, which should shift nothing, yet its vacuum step lies 0.26 ± 0.05 V from that of the stack with no layer, for an unknown cause. So the zero of these shifts is unsure by about that much, and those from the blank were mostly more negative than the measured ones.", "threshold_shift_of_all_cells_V": {"mean": -0.908, "standard_error": 0.102, "cells": 125, "mean_from_the_stack_with_no_layer": -0.639}, "r2SCAN": {"vacuum_step_hafnia_less_silica_eV": -0.932, "slab_gap_eV": 3.913, "highest_filled_state_shares": {"O": 0.94, "Si": 0.05, "Hf": 0.0, "C": 0.0, "Sr": 0.01}, "lowest_empty_state_shares": {"O": 0.4, "Si": 0.0, "Hf": 0.6, "C": 0.0, "Sr": 0.0}, "threshold_shift_V": -0.485, "largest_force_left_eV_per_angstrom": 0.27, "dopants": {"C": {"effective_coordination_number": 2.91, "oxygen_bond_angstrom": 1.282, "share_of_its_oxygens_on_Si": 0.08, "share_of_its_oxygens_on_Hf": 0.58}, "Sr": {"effective_coordination_number": 5.25, "oxygen_bond_angstrom": 2.568, "share_of_its_oxygens_on_Si": 0.41, "share_of_its_oxygens_on_Hf": 0.41}}, "Si_O_Si_bridges": 43, "oxygens_on_one_Si": 10, "O_O_bonds": 0}, "structure_from_the_learned_potentials": {"cell_angstrom": [10.5, 10.5, 30.0], "elements": "O O O O O O Si O O O O O Si Si O O Si O O Si O O Si Si O O O Si O Si Si O O O O O Si O O O Si O O Si Si Si O Si Si Si Si Si O O Si Si O O O O O Si O O Si O O O O O O O Hf O Hf Hf O Hf Hf Hf O Hf O O O O O O O Hf Hf O Hf Hf O O O O Hf O O O Hf O O O O Hf O O O O O Hf O O O Hf Hf Hf O Hf O O O Hf Hf O O O O O O O O O O Hf Hf O O O Hf O O O O C O O O Sr O Sr Sr O Sr O C C O O C O", "tags": "11011101000011110100001111110101011001101010001011111001111110011000000121112121222212212121211121221121211211122111211112222122112212222121112211111111111111111111", "positions_angstrom": [[7.652, 4.494, 11.141], [2.046, 1.753, 12.545], [5.738, 10.232, 6.415], [8.27, 5.424, 13.49], [1.226, 7.514, 12.126], [4.576, 1.565, 10.563], [6.43, 6.566, 7.643], [1.855, 5.18, 11.345], [1.25, 0.537, 7.528], [0.655, 1.933, 5.408], [3.642, 8.702, 6.853], [6.142, 5.999, 9.165], [5.389, 1.038, 11.891], [4.722, 6.154, 9.882], [10.061, 1.311, 9.185], [4.562, 1.468, 13.274], [0.728, 7.141, 8.044], [2.26, 1.979, 9.502], [9.621, 7.134, 5.498], [8.644, 1.46, 8.382], [10.139, 5.967, 7.802], [3.02, 0.403, 5.735], [3.435, 4.882, 11.363], [9.272, 0.777, 12.429], [8.68, 6.986, 16.373], [0.14, 0.231, 11.693], [9.893, 5.719, 11.372], [0.77, 8.414, 13.369], [0.461, 9.756, 5.302], [8.129, 8.63, 12.79], [0.999, 1.764, 8.565], [4.438, 6.265, 11.523], [2.16, 6.698, 7.392], [0.923, 7.151, 9.648], [6.636, 2.09, 11.833], [4.944, 6.432, 6.929], [1.363, 0.512, 5.912], [7.79, 2.443, 9.397], [9.329, 1.054, 14.005], [7.773, 0.113, 8.156], [3.43, 0.856, 9.726], [8.379, 9.39, 5.986], [9.116, 2.289, 11.732], [7.14, 9.61, 7.043], [4.124, 10.233, 6.792], [3.674, 7.267, 7.564], [2.729, 3.028, 14.675], [10.28, 2.947, 6.392], [0.813, 6.394, 11.062], [8.665, 7.526, 17.885], [1.702, 0.254, 12.013], [7.771, 2.858, 10.98], [1.104, 7.612, 14.759], [0.056, 8.493, 7.449], [9.87, 8.713, 5.996], [3.313, 2.487, 13.321], [1.823, 9.672, 13.261], [8.202, 10.094, 12.044], [3.93, 4.715, 9.809], [9.682, 8.547, 13.395], [7.115, 8.55, 14.023], [9.252, 5.818, 6.445], [8.962, 2.128, 6.93], [7.875, 7.328, 11.76], [8.36, 5.759, 11.914], [9.746, 4.379, 5.802], [3.961, 7.389, 9.159], [6.796, 8.162, 7.706], [7.65, 5.815, 6.851], [4.055, 0.388, 8.286], [0.745, 3.134, 7.708], [2.636, 10.305, 10.742], [5.323, 6.544, 23.168], [8.846, 6.699, 21.123], [5.085, 0.237, 19.436], [7.755, 5.611, 15.411], [5.322, 2.66, 24.641], [7.241, 7.876, 20.613], [3.572, 3.956, 24.271], [2.24, 10.266, 18.521], [1.823, 2.661, 24.643], [7.074, 9.207, 24.268], [0.073, 0.177, 22.882], [7.073, 2.706, 22.686], [6.088, 5.465, 16.456], [5.325, 7.912, 24.639], [5.322, 10.352, 24.693], [6.452, 9.441, 19.748], [3.571, 2.705, 22.686], [9.091, 3.141, 17.62], [3.573, 9.206, 24.268], [1.78, 6.952, 20.963], [7.07, 3.956, 24.271], [0.451, 3.505, 20.755], [7.553, 3.942, 18.658], [2.258, 4.332, 20.526], [3.573, 0.178, 22.879], [1.71, 1.865, 21.087], [8.821, 6.542, 23.169], [0.076, 7.957, 22.682], [0.525, 0.994, 18.187], [5.427, 4.029, 20.233], [0.073, 9.204, 24.27], [3.314, 1.396, 19.143], [3.574, 5.429, 22.882], [7.311, 6.887, 18.714], [2.685, 8.668, 17.222], [1.822, 6.542, 23.166], [5.999, 2.214, 16.163], [1.95, 0.777, 16.582], [8.528, 1.28, 17.672], [8.823, 7.911, 24.64], [8.822, 10.353, 24.698], [7.358, 3.076, 20.589], [9.982, 7.093, 18.7], [2.986, 6.497, 14.277], [0.074, 2.704, 22.689], [9.265, 0.057, 19.159], [10.461, 7.806, 20.503], [3.563, 2.859, 20.575], [8.876, 9.153, 20.59], [5.324, 1.293, 23.168], [3.574, 7.956, 22.684], [1.822, 5.102, 24.694], [5.322, 5.102, 24.695], [5.868, 5.232, 18.538], [1.823, 1.292, 23.17], [8.824, 2.662, 24.643], [8.936, 4.009, 21.084], [8.549, 1.401, 20.539], [8.819, 5.102, 24.697], [7.071, 5.428, 22.881], [0.016, 3.518, 18.865], [7.076, 7.957, 22.683], [1.822, 7.911, 24.637], [7.075, 0.18, 22.88], [1.824, 10.352, 24.696], [3.627, 7.332, 20.297], [0.072, 3.956, 24.272], [4.353, 10.078, 17.468], [4.156, 6.278, 18.688], [3.567, 9.259, 19.85], [8.825, 1.294, 23.172], [0.07, 5.429, 22.883], [5.274, 1.452, 21.039], [8.817, 4.06, 15.871], [0.308, 2.305, 16.388], [0.929, 1.392, 16.98], [5.44, 6.864, 21.023], [0.663, 9.532, 19.579], [5.981, 1.652, 18.31], [4.66, 8.337, 13.332], [4.879, 3.466, 17.655], [3.625, 4.754, 15.973], [0.144, 3.263, 14.146], [4.435, 8.594, 15.802], [7.595, 0.087, 15.661], [1.262, 5.453, 15.228], [5.626, 2.434, 17.322], [3.852, 9.063, 16.782], [3.805, 3.778, 12.421], [8.567, 9.156, 17.79], [1.807, 6.474, 14.741], [5.496, 9.977, 11.924]]}, "structure_after_r2SCAN": {"cell_angstrom": [10.5, 10.5, 30.0], "elements": "O O O O O O Si O O O O O Si Si O O Si O O Si O O Si Si O O O Si O Si Si O O O O O Si O O O Si O O Si Si Si O Si Si Si Si Si O O Si Si O O O O O Si O O Si O O O O O O O Hf O Hf Hf O Hf Hf Hf O Hf O O O O O O O Hf Hf O Hf Hf O O O O Hf O O O Hf O O O O Hf O O O O O Hf O O O Hf Hf Hf O Hf O O O Hf Hf O O O O O O O O O O Hf Hf O O O Hf O O O O C O O O Sr O Sr Sr O Sr O C C O O C O", "tags": "11011101000011110100001111110101011001101010001011111001111110011000000121112121222212212121211121221121211211122111211112222122112212222121112211111111111111111111", "positions_angstrom": [[7.846, 4.596, 11.024], [2.376, 1.742, 12.729], [5.738, 10.232, 6.415], [8.067, 5.472, 13.449], [1.546, 7.534, 12.052], [4.681, 1.648, 10.523], [6.43, 6.566, 7.643], [1.948, 5.106, 11.415], [1.25, 0.537, 7.528], [0.655, 1.933, 5.408], [3.642, 8.702, 6.853], [6.142, 5.999, 9.165], [5.601, 1.07, 11.778], [4.723, 6.146, 9.865], [10.063, 1.288, 9.168], [4.899, 1.434, 13.245], [0.728, 7.141, 8.044], [2.268, 1.947, 9.513], [9.621, 7.134, 5.498], [8.644, 1.46, 8.382], [10.139, 5.967, 7.802], [3.02, 0.403, 5.735], [3.54, 4.841, 11.387], [9.513, 0.891, 12.293], [9.18, 6.623, 16.155], [0.445, 0.445, 11.639], [10.058, 5.786, 11.653], [1.018, 8.376, 13.312], [0.461, 9.756, 5.302], [8.4, 8.763, 12.629], [0.999, 1.764, 8.565], [4.52, 6.246, 11.508], [2.16, 6.698, 7.392], [0.922, 7.068, 9.655], [6.797, 2.182, 11.746], [4.944, 6.432, 6.929], [1.363, 0.512, 5.912], [7.836, 2.516, 9.334], [9.546, 1.103, 13.873], [7.773, 0.113, 8.156], [3.514, 0.899, 9.736], [8.379, 9.39, 5.986], [9.288, 2.393, 11.609], [7.14, 9.61, 7.043], [4.124, 10.233, 6.792], [3.674, 7.267, 7.564], [3.253, 3.071, 14.806], [10.28, 2.947, 6.392], [0.954, 6.374, 11.113], [9.354, 7.165, 17.654], [1.958, 0.299, 12.092], [7.925, 2.956, 10.905], [1.275, 7.505, 14.674], [0.056, 8.493, 7.449], [9.87, 8.713, 5.996], [3.702, 2.486, 13.422], [2.001, 9.679, 13.293], [8.538, 10.169, 11.789], [3.941, 4.706, 9.798], [9.938, 8.56, 13.225], [7.4, 8.86, 13.862], [9.252, 5.818, 6.445], [8.962, 2.128, 6.93], [8.025, 7.41, 11.693], [8.448, 5.832, 11.921], [9.746, 4.379, 5.802], [3.961, 7.389, 9.159], [6.796, 8.162, 7.706], [7.65, 5.815, 6.851], [4.055, 0.388, 8.286], [0.745, 3.134, 7.708], [2.859, 10.332, 10.813], [6.103, 6.072, 22.937], [9.594, 6.292, 20.88], [5.838, -0.19, 19.173], [8.145, 5.198, 15.398], [6.102, 2.188, 24.41], [8.037, 7.546, 20.411], [4.352, 3.484, 24.04], [2.957, 9.87, 18.266], [2.603, 2.189, 24.413], [7.854, 8.736, 24.038], [0.853, -0.294, 22.652], [7.852, 2.235, 22.456], [6.59, 5.157, 16.549], [6.105, 7.441, 24.408], [6.102, 9.881, 24.462], [7.342, 9.18, 19.543], [4.35, 2.234, 22.455], [9.749, 2.796, 17.443], [4.352, 8.735, 24.038], [2.531, 6.5, 20.747], [7.85, 3.485, 24.04], [1.202, 2.973, 20.507], [8.24, 3.613, 18.518], [2.978, 3.84, 20.3], [4.352, -0.293, 22.648], [2.487, 1.365, 20.85], [9.6, 6.071, 22.938], [0.856, 7.485, 22.452], [1.198, 0.531, 17.94], [6.203, 3.607, 20.212], [0.853, 8.732, 24.039], [4.043, 0.944, 18.895], [4.354, 4.957, 22.651], [8.031, 6.564, 18.555], [3.44, 8.238, 17.015], [2.602, 6.071, 22.936], [6.511, 2.196, 16.03], [2.612, 0.396, 16.314], [9.146, 0.966, 17.653], [9.603, 7.44, 24.409], [9.602, 9.882, 24.467], [8.16, 2.66, 20.418], [10.688, 6.682, 18.425], [3.263, 6.526, 14.263], [0.853, 2.232, 22.458], [9.992, -0.349, 18.994], [11.226, 7.355, 20.244], [4.341, 2.414, 20.327], [9.705, 8.745, 20.44], [6.104, 0.822, 22.937], [4.354, 7.484, 22.453], [2.602, 4.63, 24.463], [6.102, 4.631, 24.465], [6.547, 4.934, 18.606], [2.602, 0.821, 22.94], [9.604, 2.19, 24.413], [9.727, 3.603, 20.877], [9.414, 0.992, 20.475], [9.599, 4.631, 24.466], [7.851, 4.957, 22.65], [0.749, 3.104, 18.606], [7.856, 7.486, 22.452], [2.602, 7.439, 24.407], [7.855, -0.291, 22.65], [2.603, 9.88, 24.465], [4.367, 6.98, 20.174], [0.851, 3.485, 24.042], [5.153, 9.624, 17.176], [4.746, 5.873, 18.582], [4.343, 8.86, 19.594], [9.604, 0.822, 22.941], [0.85, 4.957, 22.652], [6.003, 0.973, 20.801], [9.385, 3.725, 15.7], [0.859, 1.817, 16.144], [1.558, 0.949, 16.723], [6.247, 6.414, 20.725], [1.44, 9.08, 19.342], [6.584, 1.327, 18.06], [5.092, 8.282, 13.18], [5.374, 3.175, 17.728], [4.035, 4.893, 16.218], [0.708, 3.179, 14.108], [5.242, 7.933, 15.708], [8.024, 0.015, 15.583], [1.62, 5.387, 15.251], [6.144, 2.241, 17.218], [4.64, 8.548, 16.595], [4.02, 3.757, 12.415], [9.319, 8.792, 17.611], [2.09, 6.424, 14.716], [5.745, 10.011, 11.719]]}, "run_times": ["melt and quench of 2 cells with the learned potential PET-MAD, 64 runs (164 atoms): 3,120 to 6,365 s each on 4 vCPUs (AMD EPYC, Intel Xeon).", "r²SCAN relaxation, 126 runs (164 atoms): 110 to 1,113 s each on 16 vCPUs (AMD EPYC, Intel Xeon).", "HSE06 single point, 4 runs (164 atoms): 417 to 576 s each on 16 vCPUs (AMD EPYC)."]}